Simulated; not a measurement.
{"material": "amorphous SiO₂/largely crystalline HfO₂ with an oxide layer of 50% Nb and 50% P", "family": "dipole layers between amorphous silica and largely crystalline hafnia", "design": {"dopant": "P", "codopant": "Nb", "share": 50}, "added_cations_1e14_per_cm2": {"Nb": 3.63, "P": 3.63}, "method": "Learned potentials made this structure. NEP89 quenched the two films, and PET-MAD relaxed them, and then, with every mass set to 25 u, melted the middle of the stack at 5000 K, held it at 3200 K for 4.5 ps, cooled it to 1400 K in 9 ps and then to 100 K, and relaxed it. r²SCAN at 500 eV (PAW, Γ point, dipole correction) then relaxed it for up to 12 steps, towards 0.12 eV/Å. Atoms tagged 0 stayed where the potentials put them, and those tagged 2 moved as one body. The undoped stacks' and crystalline oxides' values were calculated beforehand in the DFT code, with the same PAW files. A threshold shift is the vacuum step of a blank, which is the same stack with a layer of HfO₂, less this stack's. In trials with P alone, no chain of bonds joined the silica to the hafnia in 3 of 16 cells. The shift of such a cell is that of two separate faces with the oxide between them, and not of a bonded gate stack.", "check_against_measurements": "This method missed its check: for six elements, differences between mean shifts were 0.32 V off, where 0.25 was allowed and predicting no change gives 0.44. That supports a large change's direction, and not its size. The other quantities are unchecked. No measured shift was compared for Nb. No measured shift was compared for P.", "limits": "There is no silicon channel, gate metal or fixed charge, and the layer was put at the interface by hand. The potentials have no explicit long-range electrostatics. PET-MAD's energies favour large dipoles more than r²SCAN's do, so it probably exaggerates differences between layers. The slab's free faces can set its gap. The melt's height is fixed by an assumed volume for each oxide, which the added thickness mostly repeats.", "note": "This is one small glass. Its step scatters from glass to glass by 0.6 to 1.2 V, depending on the layer, so only the mean of many is a prediction. A state's shares are as the DFT code divides it among the atoms, and another division would give other shares.", "zero_of_the_shifts": "The blank only adds HfO₂ to HfO₂, which should shift nothing, yet its vacuum step lies 0.26 ± 0.05 V from that of the stack with no layer, for an unknown cause. So the zero of these shifts is unsure by about that much, and those from the blank were mostly more negative than the measured ones.", "threshold_shift_of_all_cells_V": {"mean": -0.368, "standard_error": 0.099, "cells": 125, "mean_from_the_stack_with_no_layer": -0.098}, "r2SCAN": {"vacuum_step_hafnia_less_silica_eV": -1.844, "slab_gap_eV": 3.015, "highest_filled_state_shares": {"O": 0.95, "Si": 0.01, "Hf": 0.0, "P": 0.04, "Nb": 0.0}, "lowest_empty_state_shares": {"O": 0.34, "Si": 0.0, "Hf": 0.06, "P": 0.0, "Nb": 0.6}, "threshold_shift_V": 1.048, "largest_force_left_eV_per_angstrom": 0.119, "dopants": {"Nb": {"effective_coordination_number": 5.29, "oxygen_bond_angstrom": 1.946, "share_of_its_oxygens_on_Si": 0.05, "share_of_its_oxygens_on_Hf": 0.79}, "P": {"effective_coordination_number": 3.88, "oxygen_bond_angstrom": 1.537, "share_of_its_oxygens_on_Si": 0.07, "share_of_its_oxygens_on_Hf": 0.67}}, "Si_O_Si_bridges": 46, "oxygens_on_one_Si": 4, "O_O_bonds": 0}, "structure_from_the_learned_potentials": {"cell_angstrom": [10.5, 10.5, 30.0], "elements": "O Si O O Si O O O Si O O O Si Si O O Si O O Si Si Si O O O O O O O Si Si O O Si O Si Si O Si O O O O O O O Si O O Si O Si O Si O Si O O O Si O O O Si O O Si Si O O O O O O Hf O O Hf O Hf O Hf O O Hf O O O O O O Hf O O Hf Hf O O Hf O Hf O O O O O O Hf Hf Hf O Hf O Hf Hf O Hf O O O O Hf O O O Hf Hf O O Hf O O O Hf O O Hf O O O Hf O O O O O O O O O O O O O P O P O Nb O O Nb Nb Nb O P O O P O O O", "tags": "1110100111100111100000000110110111001101000010001111101001101001000010112221222212112121221121211111221121111122211211221122122112221211122212211111111111111111111111111111", "positions_angstrom": [[7.66, 8.051, 10.708], [9.914, 9.667, 13.277], [5.975, 6.187, 9.196], [5.727, 4.44, 7.399], [3.378, 8.648, 11.218], [9.86, 3.636, 6.0], [4.069, 10.345, 7.738], [6.07, 8.233, 12.992], [0.729, 1.663, 11.982], [6.813, 3.842, 9.729], [4.426, 5.903, 15.942], [3.89, 1.062, 5.396], [5.192, 7.603, 6.184], [6.186, 1.232, 10.946], [0.823, 4.7, 10.231], [3.113, 5.895, 9.318], [1.468, 5.965, 9.424], [2.062, 2.992, 5.748], [9.553, 6.292, 6.158], [6.739, 4.906, 8.557], [4.602, 10.347, 6.193], [10.162, 10.208, 6.626], [0.714, 2.523, 7.936], [4.682, 3.587, 5.312], [3.867, 2.398, 7.654], [8.374, 9.333, 12.991], [2.279, 1.423, 12.374], [0.279, 1.008, 5.828], [8.926, 2.35, 9.152], [8.532, 8.665, 9.469], [3.622, 2.554, 6.035], [0.78, 7.097, 10.363], [4.924, 1.8, 11.812], [7.146, 8.922, 12.016], [6.201, 0.14, 6.361], [4.479, 6.776, 9.027], [0.575, 8.584, 10.9], [0.504, 1.42, 10.397], [4.22, 1.172, 8.68], [3.21, 1.14, 9.932], [7.399, 4.626, 5.424], [4.439, 8.884, 5.486], [8.222, 4.952, 7.871], [5.248, 6.187, 5.389], [5.704, 1.269, 9.368], [1.017, 6.368, 7.865], [5.783, 4.693, 5.807], [9.318, 7.638, 8.493], [10.108, 5.501, 12.976], [10.477, 4.555, 11.683], [3.964, 9.96, 11.918], [3.554, 0.986, 11.526], [10.295, 0.672, 12.843], [8.778, 4.847, 6.324], [6.541, 10.225, 11.321], [7.301, 9.563, 6.863], [8.658, 9.953, 6.084], [0.382, 3.157, 12.391], [3.806, 8.135, 15.509], [10.303, 7.266, 7.249], [7.521, 2.051, 11.328], [10.142, 0.188, 8.18], [4.367, 7.405, 7.554], [8.142, 3.15, 10.324], [7.586, 9.566, 8.466], [0.325, 8.695, 6.595], [10.347, 1.604, 8.947], [0.586, 2.57, 6.32], [8.977, 4.282, 11.063], [6.732, 8.081, 6.461], [9.784, 9.346, 10.284], [4.372, 7.97, 10.15], [8.832, 9.403, 22.674], [5.332, 6.68, 22.873], [1.833, 8.154, 24.259], [6.792, 7.879, 20.601], [3.574, 1.758, 24.683], [0.079, 0.318, 23.153], [5.325, 4.151, 22.676], [0.079, 5.567, 23.16], [0.075, 8.148, 20.901], [5.334, 8.153, 24.263], [1.724, 2.397, 19.02], [4.085, 9.371, 18.697], [7.08, 0.316, 23.16], [3.613, 0.082, 21.002], [7.078, 1.756, 24.688], [8.712, 5.009, 18.686], [0.082, 9.449, 24.626], [1.83, 6.68, 22.871], [1.148, 4.917, 18.788], [1.691, 4.024, 20.415], [1.829, 1.43, 22.867], [7.044, 10.432, 21.031], [8.826, 2.903, 24.264], [0.09, 6.454, 18.163], [7.425, 6.412, 14.708], [3.781, 8.004, 21.061], [8.75, 8.811, 20.593], [9.977, 6.19, 16.331], [1.827, 2.902, 24.26], [7.085, 9.45, 24.636], [8.404, 3.897, 15.681], [8.821, 7.326, 19.214], [3.582, 7.01, 24.683], [6.244, 4.307, 18.646], [3.637, 3.06, 20.401], [5.612, 3.55, 20.502], [3.43, 1.286, 19.3], [9.126, 5.486, 14.739], [0.079, 1.755, 24.684], [3.58, 5.567, 23.158], [8.831, 6.68, 22.872], [5.369, 9.35, 20.501], [1.755, 9.066, 20.625], [8.829, 1.433, 22.871], [5.662, 7.156, 14.576], [7.375, 2.584, 20.76], [3.584, 9.452, 24.634], [0.083, 7.007, 24.687], [0.017, 5.249, 21.079], [7.833, 3.542, 17.493], [5.337, 9.4, 22.678], [5.33, 1.429, 22.874], [3.895, 1.064, 17.266], [8.833, 8.153, 24.261], [7.079, 5.565, 23.161], [0.311, 0.195, 21.059], [5.819, 9.447, 16.267], [3.579, 0.316, 23.157], [7.07, 4.198, 24.637], [1.836, 9.401, 22.673], [0.248, 8.486, 17.954], [5.326, 2.904, 24.262], [7.088, 5.175, 20.958], [5.466, 1.54, 19.641], [7.008, 6.357, 19.193], [8.821, 4.152, 22.679], [7.084, 7.006, 24.688], [1.827, 4.151, 22.677], [8.992, 4.025, 20.568], [0.072, 4.198, 24.634], [3.575, 4.201, 24.634], [2.219, 7.285, 19.459], [10.216, 9.469, 14.849], [1.752, 10.472, 19.139], [7.052, 1.708, 17.582], [4.778, 6.619, 19.221], [6.643, 9.737, 18.634], [2.13, 6.718, 16.917], [3.324, 5.524, 20.916], [4.59, 5.988, 13.326], [8.336, 9.416, 16.779], [2.968, 7.592, 12.401], [6.964, 9.037, 17.25], [2.409, 5.109, 12.269], [3.544, 6.813, 20.071], [6.745, 7.52, 17.457], [3.812, 9.77, 16.92], [8.996, 10.48, 19.403], [2.382, 6.331, 14.471], [0.208, 1.246, 19.443], [0.062, 9.755, 16.679], [7.418, 1.151, 19.328], [2.015, 9.795, 16.417], [3.134, 6.709, 15.839], [8.996, 2.506, 18.923], [10.434, 0.921, 17.43], [3.091, 6.156, 13.022], [0.077, 2.721, 20.795], [2.01, 9.235, 10.542], [0.353, 8.605, 12.499]]}, "structure_after_r2SCAN": {"cell_angstrom": [10.5, 10.5, 30.0], "elements": "O Si O O Si O O O Si O O O Si Si O O Si O O Si Si Si O O O O O O O Si Si O O Si O Si Si O Si O O O O O O O Si O O Si O Si O Si O Si O O O Si O O O Si O O Si Si O O O O O O Hf O O Hf O Hf O Hf O O Hf O O O O O O Hf O O Hf Hf O O Hf O Hf O O O O O O Hf Hf Hf O Hf O Hf Hf O Hf O O O O Hf O O O Hf Hf O O Hf O O O Hf O O Hf O O O Hf O O O O O O O O O O O O O P O P O Nb O O Nb Nb Nb O P O O P O O O", "tags": "1110100111100111100000000110110111001101000010001111101001101001000010112221222212112121221121211111221121111122211211221122122112221211122212211111111111111111111111111111", "positions_angstrom": [[7.712, 8.036, 10.683], [10.024, 9.654, 13.195], [5.974, 6.177, 9.195], [5.727, 4.44, 7.399], [3.43, 8.59, 11.16], [9.86, 3.636, 6.0], [4.069, 10.345, 7.738], [6.166, 8.214, 12.933], [0.749, 1.66, 11.96], [6.811, 3.84, 9.727], [4.729, 5.737, 15.774], [3.89, 1.062, 5.396], [5.192, 7.603, 6.184], [6.201, 1.225, 10.949], [0.886, 4.63, 10.132], [3.12, 5.92, 9.331], [1.483, 5.949, 9.39], [2.062, 2.992, 5.748], [9.553, 6.292, 6.158], [6.739, 4.906, 8.557], [4.602, 10.347, 6.193], [10.162, 10.208, 6.626], [0.714, 2.523, 7.936], [4.682, 3.587, 5.312], [3.867, 2.398, 7.654], [8.485, 9.276, 12.964], [2.285, 1.385, 12.376], [0.279, 1.008, 5.828], [8.918, 2.326, 9.164], [8.555, 8.678, 9.448], [3.622, 2.554, 6.035], [0.742, 7.026, 10.349], [4.934, 1.732, 11.843], [7.239, 8.921, 11.981], [6.201, 0.14, 6.361], [4.479, 6.776, 9.027], [0.627, 8.55, 10.804], [0.534, 1.407, 10.38], [4.22, 1.172, 8.68], [3.22, 1.113, 9.941], [7.399, 4.626, 5.424], [4.439, 8.884, 5.486], [8.222, 4.952, 7.871], [5.248, 6.187, 5.389], [5.703, 1.27, 9.38], [1.017, 6.368, 7.865], [5.783, 4.693, 5.807], [9.318, 7.638, 8.493], [10.364, 5.584, 12.768], [10.539, 4.527, 11.553], [3.928, 9.902, 11.929], [3.56, 0.938, 11.528], [10.286, 0.695, 12.814], [8.778, 4.847, 6.324], [6.618, 10.232, 11.317], [7.301, 9.563, 6.863], [8.658, 9.953, 6.084], [0.413, 3.164, 12.346], [4.167, 7.974, 15.287], [10.303, 7.266, 7.249], [7.508, 2.084, 11.346], [10.142, 0.188, 8.18], [4.367, 7.405, 7.554], [8.135, 3.151, 10.317], [7.586, 9.566, 8.466], [0.325, 8.695, 6.595], [10.347, 1.604, 8.947], [0.586, 2.57, 6.32], [9.009, 4.281, 11.022], [6.732, 8.081, 6.461], [9.826, 9.343, 10.251], [4.478, 8.003, 10.104], [9.313, 9.29, 22.399], [5.813, 6.567, 22.598], [2.314, 8.042, 23.984], [7.235, 7.764, 20.35], [4.055, 1.646, 24.408], [0.56, 0.205, 22.878], [5.806, 4.038, 22.402], [0.56, 5.454, 22.885], [0.538, 8.062, 20.638], [5.816, 8.041, 23.989], [2.201, 2.305, 18.752], [4.526, 9.289, 18.404], [7.561, 0.203, 22.885], [4.081, -0.026, 20.725], [7.559, 1.643, 24.413], [9.157, 4.902, 18.419], [0.563, 9.337, 24.351], [2.311, 6.567, 22.596], [1.574, 4.798, 18.51], [2.17, 3.933, 20.117], [2.31, 1.318, 22.592], [7.507, 10.319, 20.771], [9.307, 2.79, 23.989], [0.51, 6.368, 17.925], [7.75, 6.305, 14.479], [4.248, 7.9, 20.809], [9.199, 8.701, 20.333], [10.332, 6.178, 16.119], [2.308, 2.789, 23.986], [7.566, 9.337, 24.362], [8.83, 3.801, 15.434], [9.254, 7.212, 18.978], [4.063, 6.897, 24.408], [6.692, 4.189, 18.401], [4.112, 2.959, 20.12], [6.088, 3.426, 20.24], [3.907, 1.188, 19.013], [9.474, 5.441, 14.55], [0.56, 1.642, 24.409], [4.061, 5.454, 22.883], [9.312, 6.568, 22.597], [5.829, 9.241, 20.232], [2.219, 8.968, 20.347], [9.31, 1.32, 22.596], [5.95, 6.968, 14.398], [7.858, 2.463, 20.513], [4.065, 9.34, 24.36], [0.564, 6.895, 24.412], [0.483, 5.154, 20.805], [8.274, 3.431, 17.235], [5.818, 9.288, 22.403], [5.811, 1.316, 22.599], [4.329, 0.987, 16.984], [9.314, 8.041, 23.986], [7.56, 5.453, 22.886], [0.799, 0.1, 20.792], [6.235, 9.337, 16.029], [4.06, 0.204, 22.882], [7.551, 4.085, 24.363], [2.317, 9.288, 22.399], [0.676, 8.409, 17.776], [5.807, 2.791, 23.988], [7.56, 5.062, 20.697], [5.934, 1.434, 19.396], [7.452, 6.254, 18.939], [9.302, 4.04, 22.405], [7.565, 6.893, 24.414], [2.308, 4.038, 22.402], [9.462, 3.931, 20.296], [0.553, 4.085, 24.359], [4.056, 4.088, 24.36], [2.676, 7.178, 19.219], [10.489, 9.401, 14.714], [2.219, 10.384, 18.859], [7.517, 1.589, 17.331], [5.229, 6.53, 18.951], [7.08, 9.629, 18.41], [2.467, 6.659, 16.727], [3.799, 5.423, 20.644], [4.861, 5.882, 13.096], [8.754, 9.334, 16.59], [3.093, 7.434, 12.267], [7.385, 8.935, 17.014], [2.704, 4.913, 12.113], [4.008, 6.72, 19.813], [7.169, 7.415, 17.21], [4.25, 9.701, 16.63], [9.465, 10.378, 19.172], [2.687, 6.148, 14.321], [0.686, 1.163, 19.183], [0.525, 9.666, 16.478], [7.896, 1.049, 19.075], [2.437, 9.692, 16.124], [3.466, 6.578, 15.646], [9.458, 2.408, 18.668], [10.881, 0.849, 17.194], [3.346, 5.996, 12.844], [0.553, 2.629, 20.527], [2.085, 9.116, 10.394], [0.5, 8.649, 12.402]]}, "run_times": ["melt and quench of 2 cells with the learned potential PET-MAD, 64 runs (172 atoms): 2,159 to 6,848 s each on 4 vCPUs (AMD EPYC, Intel Xeon).", "r²SCAN relaxation, 127 runs (172 atoms): 137 to 785 s each on 16 vCPUs (AMD EPYC, Intel Xeon).", "HSE06 single point, 4 runs (172 atoms): 536 to 922 s each on 16 vCPUs (AMD EPYC, Intel Xeon)."]}